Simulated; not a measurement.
{"series": "C crossing amorphous alloys that are about half Co", "what_changes": "the other metal", "about": "These values are gathered from the members' own records, and the series may have further members that aren't given here. A pair of members is compared in the methods that have both. The methods disagree on it if two put it in opposite orders, each by more than any stated margin, and it's otherwise too close to tell if one is within that margin. Signs are counted likewise. A percentage is null where the mean size is within the margin. Agreement between methods doesn't show that they're right.", "quantities": [{"quantity": "the solution energy at a cell's lowest site, from the element's gas (or diamond, or α-boron), in eV", "methods_and_checks": ["Plane-wave PAW DFT in VASP 6.6.1, as means over periodic cells of 100 to 120 atoms that learned potentials quenched. The learned potential PET-OMat-S 1.0 mapped the guest's sites and hops. PBEsol chose among them, and relaxed the lowest site and the highest saddle. r²SCAN and RPBE are single points on those structures, scaled to their own volumes of the host, and may themselves prefer others. r²SCAN overstates this host's moments. No value includes vibrations, and the search can miss a lower site or chain. Between the cells of one glass, the activation energy of diffusion has a standard deviation of about 15%. The solution energy's is 0.06 eV for H in alloys and 0.2 eV in nitrides and carbides (of a typical 0.4 eV), 0.2 to 0.3 eV for N, O and F (about 10%), 0.3 to 0.4 eV for B, C and Cl (35 to 50%), and 0.2, 0.45 and 0.7 eV for He, S and Ar (about 20%). Br's is 0.7 eV, as large as its typical value. A smaller difference between two hosts may be chance. This sort of case hasn't been checked against measurements. For H in metallic glasses, the same calculation mostly gave barriers that were too high, by 30 to 80%, and too low a D."], "members": [{"member": "amorphous Co₅₀Ti₅₀"}, {"member": "amorphous Co₅₅W₄₅"}]}, {"quantity": "the activation energy of permeation: the highest saddle on the lowest endless chain, from the element's gas (or diamond, or α-boron), in eV", "methods_and_checks": ["Plane-wave PAW DFT in VASP 6.6.1, as means over periodic cells of 100 to 120 atoms that learned potentials quenched. The learned potential PET-OMat-S 1.0 mapped the guest's sites and hops. PBEsol chose among them, and relaxed the lowest site and the highest saddle. r²SCAN and RPBE are single points on those structures, scaled to their own volumes of the host, and may themselves prefer others. r²SCAN overstates this host's moments. No value includes vibrations, and the search can miss a lower site or chain. Between the cells of one glass, the activation energy of diffusion has a standard deviation of about 15%. The solution energy's is 0.06 eV for H in alloys and 0.2 eV in nitrides and carbides (of a typical 0.4 eV), 0.2 to 0.3 eV for N, O and F (about 10%), 0.3 to 0.4 eV for B, C and Cl (35 to 50%), and 0.2, 0.45 and 0.7 eV for He, S and Ar (about 20%). Br's is 0.7 eV, as large as its typical value. A smaller difference between two hosts may be chance. This sort of case hasn't been checked against measurements. For H in metallic glasses, the same calculation mostly gave barriers that were too high, by 30 to 80%, and too low a D."], "members": [{"member": "amorphous Co₅₀Ti₅₀"}, {"member": "amorphous Co₅₅W₄₅"}]}, {"quantity": "the activation energy of diffusion: the highest saddle on the lowest endless chain, over the lowest site, in eV", "methods_and_checks": ["Plane-wave PAW DFT in VASP 6.6.1, as means over periodic cells of 100 to 120 atoms that learned potentials quenched. The learned potential PET-OMat-S 1.0 mapped the guest's sites and hops. PBEsol chose among them, and relaxed the lowest site and the highest saddle. r²SCAN and RPBE are single points on those structures, scaled to their own volumes of the host, and may themselves prefer others. r²SCAN overstates this host's moments. No value includes vibrations, and the search can miss a lower site or chain. Between the cells of one glass, the activation energy of diffusion has a standard deviation of about 15%. The solution energy's is 0.06 eV for H in alloys and 0.2 eV in nitrides and carbides (of a typical 0.4 eV), 0.2 to 0.3 eV for N, O and F (about 10%), 0.3 to 0.4 eV for B, C and Cl (35 to 50%), and 0.2, 0.45 and 0.7 eV for He, S and Ar (about 20%). Br's is 0.7 eV, as large as its typical value. A smaller difference between two hosts may be chance. This sort of case hasn't been checked against measurements. For H in metallic glasses, the same calculation mostly gave barriers that were too high, by 30 to 80%, and too low a D."], "members": [{"member": "amorphous Co₅₀Ti₅₀"}, {"member": "amorphous Co₅₅W₄₅"}]}]}